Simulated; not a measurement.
{"reaction": "[Sb(OH)₄]⁻ + C₃H₄O₄ ⇌ [Sb(C₃H₂O₄)(OH)₂(H₂O)]⁻ + H₂O", "what": "Exchange of hydroxide, oxide or water for C₃H₄O₄, to give Sb(III) with 1 × malonate, at a net charge of −1", "ligand": {"name": "malonate", "as_a_neutral_molecule": "C₃H₄O₄", "SMILES_without_its_movable_protons,_and_with_its_donors_numbered": "[O-:1]C(=[O:2])CC([O-:3])=[O:4]"}, "about": "An equilibrium in water at 25 °C and infinite dilution, of the sort that decides what wet etches, cleans and polishes dissolve and keep in solution. A complex here has one central atom, and is given in its lowest form found, with whatever number of bound waters that has. Ions and ligands are crossed to fill series, so many of these species would really precipitate, polymerise or react further, or form too slowly to be seen, and none of that is considered.", "series": ["Exchange of hydroxide, oxide or water for C₃H₄O₄, to give M(III) with 1 × malonate, at a net charge of −1", "Exchange of hydroxide, oxide or water for L, with a charge of 0, to give Sb(III) with 1 × L, at a net charge of −1", "Exchange of hydroxide, oxide or water for C₃H₄O₄, to give Sb(III) with n × malonate, at a net charge of −1", "Exchange of hydroxide, oxide or water for C₃H₄O₄, to give Sb(III) with 1 × malonate, at a net charge of q"], "method": {"solvent": "There are two models of the water, both inside a continuum. The fuller one gives each solute 12 explicit outer waters, beyond any that are bound to its centre. The other has no outer waters. The continuum has no hydrogen bonds, and hydrates small or highly charged ions too weakly, so without outer waters a reaction that neutralises charge is often too favourable by many powers of ten.", "structures": "The learned potential OrbMol-v2, with a cheap continuum and corrections from DFT, searched the number of bound waters, the donors, the protons' places, the shape and the conformation. The lowest forms were then relaxed in B3LYP-D4 by PySCF, in C-PCM water with SMD's radii, with def2-SVP on H to F, def2-TZVP on heavier atoms (less the main groups' f functions), and diffuse functions on N, chalcogens and halogens. They were ranked by their free energy in ωB97M-V, the main method, less 8 kJ/mol for each bound water, which is our estimate of its gain from outer waters. The lowest was given outer waters, as were any close second and any likely form with one or two more bound waters, which may last only among outer ones. The lowest of those was then taken, by that method and the potential's vibrations, or by DFT's own where those were in doubt. It's used in every method. The model with no outer waters uses the form from which that cluster was begun, which needn't be its own lowest. Except under its clusters, a species is described below as it is with no outer waters.", "outer_waters": "The learned potential searched about 250 arrangements of the outer waters on that form, and B3LYP-D4 relaxed the whole of the likeliest cluster in which the solute keeps its protons and ligands. Its vibrations are from one-sided differences of DFT's forces, less the potential's estimate of their anharmonic error. A solute X has the chemical potential of X(H₂O)₁₂, less that of (H₂O)₁₂ at a twelfth of the liquid's concentration. One minimum so stands for the liquid's many arrangements. Bound waters may come off as it relaxes, which leaves more than 12 outer ones, and those further ones are subtracted at water's own chemical potential. The solute's conformation isn't searched again among the waters, so it may keep an inner hydrogen bond that they would really open. A free ligand, or an ion with only water's ligands, usually has the mean of two or three independent searches. Any CCSD(T) value with outer waters is ωB97M-V's, plus what CCSD(T) changes in the reaction without them, in which each proton is for this counted as H₃O⁺ less H₂O. There is none if a species has another form among the waters.", "free_energies": "All methods share the terms for nuclear motion: a rigid rotor with B3LYP-D4's unscaled harmonic vibrations, from differences of its forces, with Grimme's free-rotor entropy for modes under about 100 cm⁻¹. Small imaginary wavenumbers, which waters' nearly free turns often give, count as real. The terms include the spin's multiplicity and the symmetry number, which for a complex and its clusters is that of its donors on the nearest ideal polyhedron, halved if it's chiral and its ligand isn't. A linear complex has the whole molecule's, if that is larger. Other forms, conformers and orbital degeneracy aren't counted. Solutes are at 1 mol/L, and water is the pure liquid.", "open_forms": "Where one of the free ligand's lowest forms was closed by a hydrogen bond from an acidic OH, its open conformers were searched too, and the lowest was also given outer waters, unless it lay far higher.", "energies": "Final energies are single points by PySCF, in the def2-TZVPD basis with density fitting, in SMD's continuum of water at 25 °C, with SMD18's radii for Br and I and at least 2 Å for each metal. Elements past Kr have def2's scalar-relativistic core potentials, and there is no other relativity, no spin–orbit coupling and no counterpoise correction. The second continuum is C-PCM, with 1.2 times the van der Waals radii (1.32 Å for H, and at least 2.4 Å for metals) and no surface tensions. The values in a vacuum are on the same structures. There most ions with two or more negative charges don't bind their last electrons, which only the basis holds in. CCSD(T) is a composite estimate of its basis limit in a vacuum, with ωB97M-V's solvation energy added: Hartree–Fock in quadruple zeta, MP2's correlation extrapolated from triple and quadruple zeta (both by PySCF), and Psi4's DLPNO-CCSD(T) less its local MP2 in triple zeta, with its normal cut-offs, but for a tight one on pairs and looser ones on triples. The bases are jun-cc-pV(n+d)Z for H, B to F and Al to Cl, cc-pwCVnZ for the d block, and aug-cc-pwCVnZ less its highest diffuse shell for the heavier p block, with core potentials from Cu on. The d block's outer cores and the heavier p block's d shells are correlated, and other cores are frozen. On 14 small reactions of ours, the local approximation was 0.014 eV (0.6% of their mean size) from canonical CCSD(T) on average, and at most 0.04 eV (3%), and bound every complex a little too weakly.", "water": "With outer waters, a water molecule's chemical potential is the step from (H₂O)₁₂ to (H₂O)₁₃, by the means of about 16 searches of each. Without them, it's that of one molecule in the continuum, at 55.34 mol/L.", "properties": "Charges, spins and Wiberg's bond orders are of ωB97M-V's orbitals in SMD, in intrinsic atomic orbitals that are built on the free atoms' Hartree–Fock orbitals. The frontier levels are that calculation's too, where the lowest empty one is often a diffuse state, and the dipole is about the centre of mass.", "tests": "Of 464 species that were searched again with twice the starts, 13 came out over 14 kJ/mol lower with outer waters, which is 2.5 powers of ten in a constant, and 13 as much higher. The largest fall was 25 kJ/mol. Of 925 searches of outer waters on ions that had several, 1 ended over 25 kJ/mol above their middle one, or the lower of two. Such a stray is left out, but wouldn't be noticed in a complex with a ligand, which nearly always has only one. In 189 reactions with no outer waters, ωB97M-V/def2-QZVPPD was 2.9 kJ/mol from the main method on average (4.2% of their free energies' mean size). In 189 reactions with no outer waters, ωB97M-V by Psi4 was 0.9 kJ/mol from the main method on average (1.3% of their free energies' mean size).", "runs": "The runs below include those on rival forms, whose warnings needn't apply to the forms that are used."}, "results": [{"model": "with 12 outer waters", "equation": "[Sb(OH)₄]⁻ + C₃H₄O₄ ⇌ [Sb(C₃H₂O₄)(OH)₂(H₂O)]⁻ + H₂O", "known_error": "We found too few measured constants of this sort to check it. As a rough guide, this is the check of our binding constants. Against 553 binding constants that were measured, or follow from measured constants, ωB97M-V's values with 12 outer waters were 2.5 powers of ten off on average (50% of their mean size), with a mean error of +1.8.", "scatter": "Independent searches of one solute's outer waters scatter by about 6 kJ/mol, which here is a standard deviation of about 1.3 in the value.", "log₁₀ K of exchange": {"ωB97M-V": 9.6, "PBE0-D3(BJ)": 8.1, "r²SCAN-D4": 6.5, "CCSD(T)": 9.4}, "agreement": "The 4 methods agree in sign, and span 3.1, or 32% of ωB97M-V's value. They share the structures and the model of the water, whose errors aren't in that spread."}, {"model": "with no outer waters", "equation": "[Sb(OH)₄]⁻ + C₃H₄O₄ ⇌ [Sb(C₃H₂O₄)(OH)₂(H₂O)]⁻ + H₂O", "known_error": "We found too few measured constants of this sort to check it. As a rough guide, this is the check of our binding constants. Against 553 binding constants that were measured, or follow from measured constants, ωB97M-V's values with no outer waters were 9.3 powers of ten off on average (185% of their mean size), with a mean error of +9.3.", "log₁₀ K of exchange": {"ωB97M-V": 10.5, "PBE0-D3(BJ)": 11.1, "r²SCAN-D4": 10.7, "LC-ωPBE-D3(BJ)": 10.7, "CCSD(T)": 10.3}, "agreement": "The 5 methods agree in sign, and span 0.8, or 8% of ωB97M-V's value. They share the structures and the model of the water, whose errors aren't in that spread.", "in_another_continuum": {"ωB97M-V in C-PCM": 9.6}}], "free_energy's_parts_kJ_per_mol": {"ωB97M-V energy in a vacuum": -81.6, "ωB97M-V SMD solvation": 5.8, "B3LYP-D4 nuclear motion, with spin and symmetry": 15.7, "total with no outer waters": -60.1, "ωB97M-V change to the model with outer waters": 5.1, "total with 12 outer waters": -55.1}, "species": [{"species": "[Sb(OH)₄]⁻", "spin": "singlet", "coordination_number": 4, "shape": "seesaw", "bonds_to_the_centre": [{"donor": "OH", "B3LYP-D4_lengths_Å": [2.046, 2.047, 2.145, 2.206], "ωB97M-V_bond_orders": [0.63, 0.63, 0.52, 0.46]}], "ωB97M-V_charges_e": {"Sb": 1.53, "OH, on average": -0.63}, "most_positive_proton": {"on": "O", "ωB97M-V_charge_e": 0.38, "B3LYP-D4_bond_length_Å": 0.971}, "ωB97M-V_levels_eV": {"highest filled": -8.727, "lowest empty": 1.057}, "ωB97M-V_dipole_D": 5.67, "ωB97M-V_SMD_solvation_energy_kJ_per_mol": -292.5, "CCSD_T1_diagnostic": 0.0166, "B3LYP-D4_zero_point_energy_kJ_per_mol": 130.6, "symmetry_number": 2, "searched": {"relaxations by the learned potential": 264, "constitutions ranked by DFT": 8, "forms that DFT began to relax": 7}, "other_forms": [{"form": "[SbO(OH)₂]⁻", "spin": "singlet", "shape": "trigonal pyramidal", "donors": {"OH": 2, "O": 1}, "free_energy_above_it_with_no_outer_waters_kJ_per_mol": {"ωB97M-V": 14.5, "PBE0-D3(BJ)": 12.0, "r²SCAN-D4": 15.4, "LC-ωPBE-D3(BJ)": 11.3}}], "its_clusters_with_outer_waters": [{"hydrogen_bonds_given_to_the_outer_waters": 3, "hydrogen_bonds_taken_from_them": 6, "ωB97M-V_charge_on_them_e": -0.43, "B3LYP-D4_bonds_to_the_centre_Å": {"OH": [2.039, 2.039, 2.157, 2.272]}, "ωB97M-V_chemical_potential_less_that_with_no_outer_waters_kJ_per_mol": -0.2}, {"hydrogen_bonds_given_to_the_outer_waters": 4, "hydrogen_bonds_taken_from_them": 6, "ωB97M-V_charge_on_them_e": -0.41, "B3LYP-D4_bonds_to_the_centre_Å": {"OH": [2.044, 2.045, 2.158, 2.257]}, "ωB97M-V_chemical_potential_less_that_with_no_outer_waters_kJ_per_mol": 1.3}, {"hydrogen_bonds_given_to_the_outer_waters": 4, "hydrogen_bonds_taken_from_them": 8, "ωB97M-V_charge_on_them_e": -0.54, "B3LYP-D4_bonds_to_the_centre_Å": {"OH": [2.044, 2.053, 2.189, 2.212]}, "ωB97M-V_chemical_potential_less_that_with_no_outer_waters_kJ_per_mol": -2.4}]}, {"species": "C₃H₄O₄", "spin": "singlet", "the_ligands'_movable_protons_are_on": {"carboxyl O": 2}, "most_positive_proton": {"on": "O", "ωB97M-V_charge_e": 0.434, "B3LYP-D4_bond_length_Å": 0.977}, "ωB97M-V_most_negative_donor's_charge_e": -0.59, "ωB97M-V_levels_eV": {"highest filled": -10.992, "lowest empty": 0.852}, "ωB97M-V_dipole_D": 4.01, "ωB97M-V_SMD_solvation_energy_kJ_per_mol": -56.5, "CCSD_T1_diagnostic": 0.0157, "B3LYP-D4_zero_point_energy_kJ_per_mol": 200.4, "symmetry_number": 1, "searched": {"relaxations by the learned potential": 352, "constitutions ranked by DFT": 2, "forms that DFT began to relax": 8}, "other_forms": [{"form": "C₃H₄O₄", "spin": "singlet", "the_ligands'_movable_protons_are_on": {"carboxyl O": 2}, "conformation": "closed by a hydrogen bond from an acidic OH to another of its oxygens", "free_energy_above_it_with_no_outer_waters_kJ_per_mol": {"ωB97M-V": -3.6, "PBE0-D3(BJ)": -7.9, "r²SCAN-D4": -8.0, "LC-ωPBE-D3(BJ)": -5.3}}], "forms_compared_with_outer_waters": {"about": "Each is from its own search, and as DFT left it. Their free energies are by ωB97M-V and the learned potential's vibrations, and are unsure by about 10 kJ/mol. ", "forms": [{"form": "C₃H₄O₄", "spin": "singlet", "the_ligands'_movable_protons_are_on": {"carboxyl O": 2}, "free_energy_kJ_per_mol": 0}, {"form": "C₃H₄O₄", "spin": "singlet", "the_ligands'_movable_protons_are_on": {"carboxyl O": 2}, "conformation": "closed by a hydrogen bond from an acidic OH to another of its oxygens", "free_energy_kJ_per_mol": 7}]}, "its_clusters_with_outer_waters": [{"hydrogen_bonds_given_to_the_outer_waters": 2, "hydrogen_bonds_taken_from_them": 4, "ωB97M-V_charge_on_them_e": 0.11, "ωB97M-V_chemical_potential_less_that_with_no_outer_waters_kJ_per_mol": 4.6}, {"hydrogen_bonds_given_to_the_outer_waters": 2, "hydrogen_bonds_taken_from_them": 5, "ωB97M-V_charge_on_them_e": 0.05, "ωB97M-V_chemical_potential_less_that_with_no_outer_waters_kJ_per_mol": -3.6}, {"hydrogen_bonds_given_to_the_outer_waters": 2, "hydrogen_bonds_taken_from_them": 3, "ωB97M-V_charge_on_them_e": 0.13, "ωB97M-V_chemical_potential_less_that_with_no_outer_waters_kJ_per_mol": 4.9}]}, {"species": "[Sb(C₃H₂O₄)(OH)₂(H₂O)]⁻", "spin": "singlet", "coordination_number": 4, "shape": "seesaw", "opposite_each_other": ["H₂O and OH"], "bonds_to_the_centre": [{"donor": "carboxyl O of C₃H₂O₄", "B3LYP-D4_lengths_Å": [2.12], "ωB97M-V_bond_orders": [0.5]}, {"donor": "OH", "B3LYP-D4_lengths_Å": [2.003, 2.037], "ωB97M-V_bond_orders": [0.72, 0.68]}, {"donor": "H₂O", "B3LYP-D4_lengths_Å": [2.67], "ωB97M-V_bond_orders": [0.15]}], "ωB97M-V_charges_e": {"Sb": 1.62, "C₃H₂O₄": -1.54, "OH, on average": -0.54, "H₂O": 0.0}, "most_positive_proton": {"on": "O", "ωB97M-V_charge_e": 0.409, "B3LYP-D4_bond_length_Å": 0.97}, "ωB97M-V_levels_eV": {"highest filled": -9.596, "lowest empty": 0.864}, "ωB97M-V_dipole_D": 17.53, "ωB97M-V_SMD_solvation_energy_kJ_per_mol": -312.5, "CCSD_T1_diagnostic": 0.017, "B3LYP-D4_zero_point_energy_kJ_per_mol": 271.0, "symmetry_number": 0.5, "searched": {"relaxations by the learned potential": 220, "constitutions ranked by DFT": 25, "forms that DFT began to relax": 9}, "other_forms": [{"form": "[Sb(C₃H₂O₄)(OH)₂]⁻", "spin": "singlet", "shape": "seesaw", "donors": {"carboxyl O of C₃H₂O₄": 2, "OH": 2}, "free_energy_above_it_with_no_outer_waters_kJ_per_mol": {"ωB97M-V": -10.8, "PBE0-D3(BJ)": -11.0, "r²SCAN-D4": -8.7, "LC-ωPBE-D3(BJ)": -14.2}}], "B3LYP-D4_harmonic_wavenumbers_cm⁻¹": "23 42 68 71 87 108 110 135 143 184 189 215 222 246 267 338 417 489 494 508 556 592 615 712 803 847 853 882 919 963 983 1167 1264 1326 1405 1411 1577 1608 1653 3078 3142 3249 3758 3773 3806", "B3LYP-D4_atoms_Å": "Sb 0.000 0.000 0.000; O -1.468 -3.576 -2.097; C -1.870 -3.159 -3.222; O -2.108 -3.886 -4.216; C -2.106 -1.643 -3.415; C -1.825 -0.851 -2.164; O -0.558 -0.593 -1.957; O -2.711 -0.515 -1.374; H -3.151 -1.497 -3.724; H -1.452 -1.305 -4.233; O 1.854 -0.660 -0.373; O 0.566 1.804 -0.759; O -0.314 -2.647 0.156; H 2.407 0.054 -0.732; H -0.074 2.496 -0.523; H 0.570 -3.047 0.157; H -0.733 -2.952 -0.694", "forms_compared_with_outer_waters": {"about": "Each is from its own search, and as DFT left it. Their free energies are by ωB97M-V and the learned potential's vibrations, and are unsure by about 10 kJ/mol. ", "forms": [{"form": "[Sb(C₃H₂O₄)(OH)₂(H₂O)]⁻", "spin": "singlet", "shape": "seesaw", "donors": {"carboxyl O of C₃H₂O₄": 1, "OH": 2, "H₂O": 1}, "free_energy_kJ_per_mol": 0}, {"form": "[Sb(C₃H₂O₄)(OH)₂]⁻", "spin": "singlet", "shape": "seesaw", "donors": {"carboxyl O of C₃H₂O₄": 2, "OH": 2}, "free_energy_kJ_per_mol": 8}]}, "its_clusters_with_outer_waters": [{"hydrogen_bonds_given_to_the_outer_waters": 2, "hydrogen_bonds_taken_from_them": 8, "ωB97M-V_charge_on_them_e": -0.43, "B3LYP-D4_bonds_to_the_centre_Å": {"carboxyl O of C₃H₂O₄": [2.104], "OH": [2.012, 2.051], "H₂O": [2.704]}, "ωB97M-V_chemical_potential_less_that_with_no_outer_waters_kJ_per_mol": -2.4}], "the_first_cluster's_B3LYP-D4_atoms_Å": "Sb 0.000 0.000 0.000; O -0.887 -2.907 -3.247; C -1.727 -2.322 -3.990; O -2.196 -2.798 -5.053; C -2.196 -0.912 -3.601; C -1.843 -0.581 -2.176; O -0.658 -0.070 -1.997; O -2.600 -0.828 -1.229; H -3.282 -0.845 -3.747; H -1.705 -0.208 -4.289; O 1.862 0.318 -0.692; O -0.530 1.976 -0.143; O 0.376 -2.566 -0.767; H 1.899 0.848 -1.535; H -0.532 2.412 0.725; H 1.347 -2.571 -0.921; H -0.040 -2.656 -1.653; O -1.453 -4.799 -6.736; H -1.701 -4.110 -6.069; H -2.252 -5.335 -6.850; O 0.617 -6.152 -5.523; H -0.130 -5.725 -6.009; H 0.381 -6.009 -4.576; O -4.007 -1.469 -6.627; H -4.042 -2.001 -7.436; H -3.354 -1.937 -6.052; O 1.953 1.778 -2.985; H 1.234 2.447 -2.827; H 2.771 2.288 -3.087; O -4.905 -2.323 -1.712; H -4.105 -1.781 -1.528; H -5.383 -2.347 -0.869; O 2.591 -4.333 -5.918; H 3.426 -4.723 -5.618; H 1.910 -5.045 -5.785; O -0.215 -5.534 -2.958; H 0.480 -5.482 -2.285; H -0.489 -4.596 -3.108; O 3.111 -2.077 -1.014; H 3.601 -2.281 -0.204; H 2.775 -1.154 -0.886; O -0.140 3.372 -2.393; H 0.083 4.290 -2.177; H -0.315 2.931 -1.518; O 3.170 1.989 1.088; H 2.719 2.840 0.991; H 2.711 1.395 0.448; O 1.288 0.169 -5.202; H 1.456 -0.744 -4.871; H 1.519 0.747 -4.444; O 1.745 -2.360 -4.170; H 0.866 -2.645 -3.851; H 2.043 -3.064 -4.793"}], "run_times": ["a search by a learned potential (OrbMol-v2, with a cheap continuum), with single points by B3LYP-D4 in C-PCM water in PySCF, 3 runs (3 to 11 atoms): 18 to 197 s each on 8 vCPUs (AMD EPYC).", "relaxation of the likeliest forms by B3LYP-D4 in C-PCM water, in PySCF, 5 runs (3 to 12 atoms): 17 to 144 s each on 4 vCPUs (AMD EPYC).", "a search by a learned potential (OrbMol-v2, with a cheap continuum), with single points and forces by B3LYP-D4 in C-PCM water in PySCF, 2 runs (11 to 12 atoms): 98 to 156 s each on 8 vCPUs (AMD EPYC).", "vibrations by B3LYP-D4 in C-PCM water, in PySCF, 5 runs (3 to 11 atoms): 5 to 209 s each on 4 vCPUs (AMD EPYC).", "def2-TZVPD single points in PySCF, in four functionals in SMD water, and in ωB97M-V also in C-PCM and a vacuum, 14 runs (3 to 17 atoms): 11 to 565 s each on 4 vCPUs (AMD EPYC, Intel Xeon).", "a search for forms with more bound waters by a learned potential (OrbMol-v2, with a cheap continuum), with single points by B3LYP-D4 in C-PCM water in PySCF, 2 runs (12 to 20 atoms): 28 to 58 s each on 8 vCPUs (AMD EPYC).", "a search of outer waters by a learned potential (OrbMol-v2, with a cheap continuum), 12 runs (45 to 56 atoms): 600 to 1,184 s each on 32 vCPUs (AMD EPYC, Intel Xeon).", "relaxation with outer waters by B3LYP-D4 in C-PCM water, in PySCF, 12 runs (45 to 56 atoms): 398 to 1,568 s each on 16 vCPUs (AMD EPYC, Intel Xeon).", "vibrations with outer waters by B3LYP-D4 in C-PCM water, in PySCF, 8 runs (45 to 53 atoms): 1,543 to 3,558 s each on 32 vCPUs (AMD EPYC).", "def2-TZVPD single points in PySCF, in three functionals in SMD water, 10 runs (45 to 50 atoms): 596 to 1,303 s each on 16 vCPUs (AMD EPYC, Intel Xeon).", "a search by a learned potential (OrbMol-v2, with a cheap continuum), with single points and forces by B3LYP-D4 in C-PCM water in PySCF (20 atoms): 345 s on 16 vCPUs (Intel Xeon).", "relaxation of the likeliest forms by B3LYP-D4 in C-PCM water, in PySCF (20 atoms): 818 s on 8 vCPUs (AMD EPYC).", "vibrations by B3LYP-D4 in C-PCM water, in PySCF, 2 runs (14 to 17 atoms): 131 to 274 s each on 16 vCPUs (AMD EPYC).", "def2-TZVPD single points in PySCF, in three functionals in SMD water, 2 runs (53 to 56 atoms): 742 to 749 s each on 32 vCPUs (AMD EPYC)."]}